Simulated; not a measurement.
{"formula": "GeO2", "space_group": "P4_2/mnm", "property": "a dopant's or impurity's charge states, levels and formation energy", "of": {"defect": "interstitial H"}, "series": ["Guests between the atoms in GeO2 (P4_2/mnm)", "H between the atoms in different crystals"], "results": {"r²SCAN": {"method": {"name": "r²SCAN supercell at one k-point, searched from several starting structures in PBEsol, corrected for its size, and set against HSE06's band edges, with the energies of the states that are stable or nearly so from a larger supercell of 234 atoms", "program": "VASP 6.6.1 for the supercells and the alignment of the band edges, and our DFT code for the host's permittivities, gap in HSE06 and competing phases, with our own scripts for the search, the relaxations and the size correction", "known_error": "As it's run here, 10 levels of interstitial hydrogen were 0.07 eV from measured ones on average, or 25% of their mean depth, and mostly too deep. The tests of the method as it's run here weren't blind: the calculation, and our rules for which values count, were refined after results on those cases had been seen, though nothing was fitted to them. With earlier builds and no larger supercell, a blind test passed our mark on hydrogen in eight semiconductors, whose depths were 0.07 eV from measured ones on average (17% of the mean depth). In wide gaps hydrogen came out deep where a shallow state is also seen. Formation energies were checked only for 8 interstitial 3d metals in Si, and were 0.43 eV (16%) from measured ones on average, and mostly too low.", "formation_energies": "They are VASP's, all lowered by 0.06 eV, which is our DFT code's difference from it on single points at a charge of +1, each with its own elements. That is because VASP's PAW files here are lighter."}, "values": {"host_band_gap_in_HSE06_eV": 3.76, "stable_charges": [1, 0], "transition_levels": [{"charges": "+1/0", "rests_on": "a hydrogen-like model with r²SCAN's band mass", "above_valence_band_eV": 3.73, "below_conduction_band_eV": 0.02, "kind": "shallow donor"}], "formation_energy_with_fermi_level_at_valence_band_top_eV": {"+1": -1.48, "0": 2.25}, "formation_energy_with_fermi_level_in_mid_gap_eV": 0.4, "growth_for_these_energies": {"favours_the_defect": "most", "chemical_potentials_from_elements_at_0_K_eV": {"H": -0.71}, "in_equilibrium_with": ["H₂ gas at 1000 K and 1 bar"]}}, "bader_charges": {"method": "Bader's partition of r²SCAN's density in our DFT code, on VASP's structures and spins, in units of e. They are usually much smaller than formal charges.", "by_the_cell's_charge": {"+1": {"guest": 0.63, "nearest_neighbours": [{"element": "O", "count": 1, "mean_charge": -1.27, "in_the_perfect_crystal": -1.3}]}}}, "second_code": {"method": "Our DFT code repeated the stable states in r²SCAN as single points on VASP's structures and spins, with its own PAW files and its own energies of the elements. It then searched each for a lower electronic state, with the spin free and the atoms held. The structures, the band edges, any change in a larger supercell and any hydrogen-like estimate are taken from the first calculation, so those aren't checked.", "formation_energy_from_the_elements_in_mid_gap": {"VASP_eV": -0.25, "dft_eV": -0.31, "difference_as_percent": -25.6}, "search_by_charge": {"+1": "It found no state more than 0.05 eV lower."}}}, "HSE06": {"method": {"name": "HSE06 supercell at one k-point, with the atoms relaxed from where r²SCAN left them after a search in PBEsol, and corrected for its size, with r²SCAN's changes of energy in a larger supercell of 234 atoms", "program": "Our DFT code, after the semilocal runs in VASP 6.6.1, with our own scripts for the search, the relaxations and the size correction", "known_error": "As it's run here, 10 levels of interstitial hydrogen were 0.06 eV from measured ones on average, or 23% of their mean depth. The tests of the method as it's run here weren't blind: the calculation, and our rules for which values count, were refined after results on those cases had been seen, though nothing was fitted to them. With an earlier build of VASP, no larger supercell and the atoms held, a blind test passed our mark on hydrogen in eight semiconductors, whose depths were 0.09 eV from measured ones on average (20% of the mean depth). In wide gaps hydrogen came out deep where a shallow state is also seen."}, "values": {"host_band_gap_eV": 3.78, "stable_charges": [1, 0], "transition_levels": [{"charges": "+1/0", "rests_on": "a hydrogen-like model with r²SCAN's band mass", "above_valence_band_eV": 3.75, "below_conduction_band_eV": 0.02, "kind": "shallow donor"}]}}, "DD-RSH-CAM": {"method": {"name": "DD-RSH-CAM supercell at one k-point, with the atoms relaxed from where r²SCAN left them after a search in PBEsol, and corrected for its size, with r²SCAN's changes of energy in a larger supercell of 234 atoms", "program": "Our DFT code, after the semilocal runs in VASP 6.6.1, with our own scripts for the search, the relaxations and the size correction", "known_error": "As it's run here, 10 levels of interstitial hydrogen were 0.18 eV from measured ones on average, or 67% of their mean depth, and mostly too deep. We count that as a miss. The tests of the method as it's run here weren't blind: the calculation, and our rules for which values count, were refined after results on those cases had been seen, though nothing was fitted to them. With an earlier build of VASP, no larger supercell and the atoms held, a blind test passed our mark on hydrogen in eight semiconductors, whose depths were 0.13 eV from measured ones on average (29% of the mean depth). In wide gaps hydrogen came out deep where a shallow state is also seen."}, "values": {"host_band_gap_eV": 5.19, "stable_charges": [1, 0], "transition_levels": [{"charges": "+1/0", "rests_on": "a hydrogen-like model with r²SCAN's band mass", "above_valence_band_eV": 5.17, "below_conduction_band_eV": 0.02, "kind": "shallow donor"}]}}}, "agreement": "The functionals r²SCAN, HSE06 and DD-RSH-CAM agree that this defect can turn positive (a donor level), and that it is stable at a charge of +1 and 0. A level counts here however deep it is, and needn't dope the crystal. The one level that can be compared is (+1/0): r²SCAN, HSE06 and DD-RSH-CAM make it shallow by the same hydrogen-like model, and differ by 1% of the gap. These results aren't independent: the hybrids start from r²SCAN's structures and spins, or from each other's, and try no other charge, and r²SCAN takes HSE06's band edges.", "formation_energy_from_the_elements_in_mid_gap": {"about": "The guest comes from its element at 0 K, and any atom that it replaces returns to its own, so no compound limits their chemical potentials. The Fermi level is in the middle of HSE06's gap, and each method has its own lowest charge there. The elements have r²SCAN's structures and magnetic orders in each method, but for weak moments and moves worth under 0.05 eV, and any change that r²SCAN found in a larger supercell is added in each. Unless it's noted otherwise, the r²SCAN and rev-vdW-DF2 values are VASP's, shifted by our DFT code's difference from it on single points in r²SCAN. The HSE06 value comes from the same code and supercells as its levels, with no dispersion forces. The rev-vdW-DF2 value comes from single points in VASP on r²SCAN's structures and spins, at each charge within 0.5 eV of the lowest in r²SCAN. HSE06's and rev-vdW-DF2's formation energies haven't been checked against measurements.", "r²SCAN": {"program": "VASP, shifted towards our DFT code", "charge": 1, "energy_eV": -0.31}, "HSE06": {"program": "our DFT code", "charge": 1, "energy_eV": -0.38, "by_charge_with_fermi_level_at_valence_band_top_eV": {"+1": -2.27}}, "rev-vdW-DF2": {"program": "VASP, shifted towards our DFT code", "charge": 1, "energy_eV": -0.34}, "agreement": {"on_the_sign": "they agree", "spread_eV": 0.07, "spread_as_percent_of_the_mean_size": 20}}, "explaining_quantities": {"about": "These are for the first supercell, and the charges that came out stable, except those whose energy is only an estimate. Each functional relaxes from the last one's structure, and stops once it's predicted to gain under 8 meV more (16 in r²SCAN, after its first step), so distances may be a few hundredths of an Å off its own minimum, or still the last one's. One k-point can split bonds that should be equal, by as much as 6% for a soft centre in a narrow gap, and so a splitting of that size doesn't show a real distortion. A guest's move off its site may be false too. Orbitals are Kohn–Sham ones at the supercell's one k-point, which misses the band edges, and count from that functional's own valence-band top with no correction for the cell's charge, so they aren't transition levels. The nearest atoms needn't all be bonded.", "host_band_edges_on_r²SCAN's_structure_with_the_mean_potentials_aligned": {"r²SCAN": {"valence_band_top_eV": 0.0, "conduction_band_bottom_eV": 2.48}, "HSE06": {"valence_band_top_eV": -0.94, "conduction_band_bottom_eV": 2.82}}, "host_static_permittivity_in_r²SCAN_principal_values": [10.5, 14.3, 14.3], "r²SCAN": {"moments_and_shares": "within VASP's atomic spheres", "by_charge": {"+1": {"nearest_atoms_Å": {"O": [1.01, 1.84, 2.14, 2.14]}, "largest_move_of_a_host_atom_Å": 0.21, "the_cell's_moment_μB": 0, "highest_filled_orbital": {"eV": -0.23, "percent_on_the_guest": 0}, "lowest_empty_orbital": {"eV": 3.44, "percent_on_the_guest": 0}}}}, "HSE06": {"moments_and_shares": "Hirshfeld's and Voronoi's, in our DFT code", "by_charge": {"+1": {"nearest_atoms_Å": {"O": [1.0, 1.87, 2.14, 2.14]}, "largest_move_of_a_host_atom_Å": 0.2, "the_cell's_moment_μB": 0, "highest_filled_orbital": {"eV": -0.23, "percent_on_the_guest": 0}, "lowest_empty_orbital": {"eV": 4.8, "percent_on_the_guest": 0}}}}, "DD-RSH-CAM": {"moments_and_shares": "Hirshfeld's and Voronoi's, in our DFT code", "by_charge": {"+1": {"nearest_atoms_Å": {"O": [0.96, 1.96, 2.15, 2.15]}, "largest_move_of_a_host_atom_Å": 0.19, "the_cell's_moment_μB": 0, "highest_filled_orbital": {"eV": -0.23, "percent_on_the_guest": 0}, "lowest_empty_orbital": {"eV": 6.32, "percent_on_the_guest": 0}}}}}, "structure": {"host": {"relaxed_in": "r²SCAN", "relaxed_by": "our DFT code", "cell": {"a": 4.412, "c": 2.87}, "sites": [["Ge", "2a", 0, 0, 0], ["O", "4f", 0.3061, 0.3061, 0]], "starting_structure": "a measured one from the Crystallography Open Database"}, "defect_in_r²SCAN": {"supercell_vectors_Å": [[0.0, 8.823, -5.74], [8.823, 0.0, -5.74], [-8.823, 0.0, -5.74]], "the_16_nearest_atoms_from_the_guest_by_charge_Å": {"+1": [["O", 0.81, -0.6, 0.0], ["O", -1.6, 0.91, 0.0], ["O", 0.52, 1.5, -1.43], ["O", 0.52, 1.51, 1.43], ["Ge", -0.45, -2.21, 0.0], ["O", -1.24, -1.25, -1.42], ["O", -1.24, -1.25, 1.43], ["Ge", 1.89, 0.19, 1.49], ["Ge", 1.89, 0.19, -1.49], ["Ge", -0.36, 2.41, 0.0], ["O", 2.69, 0.97, 0.0], ["Ge", -2.58, 0.12, -1.44], ["Ge", -2.58, 0.12, 1.44], ["O", 0.98, -0.7, -2.86], ["O", 0.98, -0.71, 2.86], ["O", 0.51, -2.92, -1.42]]}}}, "notes": {"on all the methods": ["Charges from +1 to −1 were calculated, in a supercell of 96 atoms whose images lie 10.5 Å apart. There, at one mean-value k-point, away from Γ, VASP relaxed 14 defect structures with PBEsol, and then, with r²SCAN, the best at each charge that the defect held. A relaxation stops, often at its first step in the second functional, once it is predicted to gain under 4 meV more in the first or 8 meV in the second (16 after its first step), and that gain is counted. One that runs out of steps may have up to 50 meV left. The size correction (after Kumagai and Oba) uses a static permittivity of 10.5 to 14.3 by axis. Of the structures in PBEsol, 4 began from random places, at a charge of +1. Where PBEsol left other forms near the best there, the lowest few were relaxed in r²SCAN too. That stage found no clearly lower state that is counted.", "Only the nearest neighbours are listed, so longer bonds may be left out.", "Every value leaves out spin–orbit coupling, which in r²SCAN hardly changes the host's gap.", "The host was relaxed with its symmetry kept. On a coarser k-mesh that both codes took, VASP's gap with the supercell's PAW files differs from our DFT code's in HSE06 by −0.042 eV (−1.1%), and in DD-RSH-CAM by −0.134 eV (−2.6%). The conduction-band bottom is set by our DFT code's gap, so depths below it from VASP's cells would change by as much against VASP's own.", "DD-RSH-CAM's share of exact exchange comes from the electronic permittivity in r²SCAN, and wasn't made self-consistent. Fitted to the screening in the random-phase approximation on r²SCAN's bands, its inverse range is 1.53 Å⁻¹.", "The search can still miss a lower structure. In 91 settled defects of a random sample, twelve further random starting structures at each charge that they held lowered the least energy at some Fermi level by over 0.1 eV in 11, in r²SCAN's first supercell. The median of those falls was 0.4 eV (17% of the gap), and the largest 1.9 eV. Counting unstable charges too, 27 of 424 states fell by over 0.1 eV. This record's values include no such further random structures.", "To scale any error here, 0.1 eV is 2.7% of this crystal's gap in HSE06. The tests and other runs of ours that the methods' notes cite mostly used earlier builds of the programs."], "on r²SCAN": ["Aligned by the mean electrostatic potential, HSE06's valence-band top lies 0.94 eV below r²SCAN's, and its conduction-band bottom 0.34 eV above r²SCAN's, whose gap is 2.48 eV with the supercell's settings. Unless it is said below, a deep level stays put while those edges move, so its depth changes by that edge's shift.", "With r²SCAN, VASP also relaxed the states that are stable or nearly so in a larger supercell, of 234 atoms whose images lie 13.5 Å apart, and corrected them likewise. That changed their energies by 0.00 eV at +1. The results include those changes, while the structures are the first cell's. Any other charge takes the change of the nearest one that was repeated. Counting from the valence-band top, the first cell alone gave (+1/0) shallow, about 0.022 eV from the conduction-band bottom by a hydrogen-like model.", "The level (+1/0) is shallow: no deeper state of its electron was found by a search that began in PBEsol, and a hydrogen-like model with a calculated band mass of 0.27 free-electron masses binds it by roughly 0.022 eV.", "At a charge of +1, it has 1 O at 1.01 Å.", "H₂ is taken as no richer than at 1000 K and 1 bar, and all else is at 0 K. With the Fermi level less than 1.48 eV above the valence-band top its energy is below zero, so it would form until it had pushed the Fermi level back.", "HSE06 often makes so wide a gap too narrow, by a few tenths of an eV or, in the widest, by over 2 eV, so levels may lie further from one edge or both than is given, and one just inside the true gap may be missed. The edges' error also passes into the formation energies of charged states, and of those with a shallow or localised carrier.", "The chemical potentials rest on energies at 0 K in r²SCAN, by our DFT code, of the elements, the host and any competing phases, each relaxed within its symmetry and searched for lower magnetic states in small cells. Those phases were picked from lists of known and predicted crystals by earlier calculations and learned potentials' estimates, so one may have been missed. Unmeasured cells that seem to be only the host with a little of the guest weren't counted."], "on HSE06": ["Our DFT code then relaxed the perfect cell and two of the defect's structures in HSE06, on the same lattice. The perfect cell's atoms moved by up to 0.01 Å, which gained 0.04 eV, and the defect's structures were given the same moves beforehand. The valence-band top and the gap of 3.78 eV are HSE06's by our DFT code for the crystal's own cell, whose atoms were relaxed likewise, but on a k-mesh and with its symmetry kept. That widened the gap by 0.02 eV.", "At each structure's end our DFT code searched for a lower electronic state, with the net spin free. The atoms were held in that search, so it can miss a state that is lower only once they have moved. For the states that count it found none more than 0.03 eV lower.", "With r²SCAN, VASP also relaxed the states that are stable or nearly so in a larger supercell, of 234 atoms whose images lie 13.5 Å apart, and corrected them likewise. That changed their energies by 0.00 eV at +1. HSE06 wasn't run in that cell, and its energies at those charges are given the same changes. Any other charge takes the change of the nearest one that was repeated.", "As the Fermi level rises through the gap, the defect's charge goes from +1 to 0. (+1/0) is shallow: no deeper state of its electron was found, and a hydrogen-like model with a calculated band mass of 0.27 free-electron masses binds it by roughly 0.022 eV. No negative state was found to be stable in the gap.", "Counting from the valence-band top, the study from r²SCAN's energies, in HSE06's gap of 3.76 eV on r²SCAN's structure, has (+1/0) shallow, about 0.022 eV from the conduction-band bottom by a hydrogen-like model.", "At a charge of +1, it has 1 O at 1.00 Å.", "In HSE06 some of the charge is in a band at a charge of 0, so that state is left out.", "The defect's own relaxation in HSE06 gained 0.02 eV at +1.", "From H₂ gas at 1000 K and 1 bar, whatever else that would form, H⁺ costs −1.56 eV with the Fermi level at the valence-band top.", "These further numbers aren't settled. A state at a charge of 0 isn't counted, since some of the charge is in a band. If it is counted, then by HSE06's own states, at +1 and 0, (+1/0) lies 0.78 eV inside the conduction band. The energy of so spread an electron depends on the cell. At its one k-point, the perfect crystal's lowest empty level lies 1.06 eV above the conduction-band bottom, and the electron gains up to 0.15 eV by exchange with itself.", "A shallow level's depth isn't the hybrid's own, since the model takes the mass and permittivity that the study in r²SCAN used. HSE06 often makes so wide a gap too narrow, by a few tenths of an eV or, in the widest, by over 2 eV, so levels may lie further from one edge or both than is given, and one just inside the true gap may be missed."], "on DD-RSH-CAM": ["Our DFT code then relaxed the perfect cell and two of the defect's structures in DD-RSH-CAM, on the same lattice. The perfect cell's atoms moved by up to 0.01 Å, which gained 0.12 eV, and the defect's structures were given the same moves beforehand. The valence-band top and the gap of 5.19 eV are DD-RSH-CAM's by our DFT code for the crystal's own cell, whose atoms were relaxed likewise, but on a k-mesh and with its symmetry kept. That widened the gap by 0.04 eV. DD-RSH-CAM's share of exact exchange falls from 100% at short range to 25% at long range, which is the inverse of the crystal's electronic permittivity, and is half way between at 0.3 Å.", "At each structure's end our DFT code searched for a lower electronic state, with the net spin free. The atoms were held in that search, so it can miss a state that is lower only once they have moved. For the states that count it found none more than 0.03 eV lower.", "With r²SCAN, VASP also relaxed the states that are stable or nearly so in a larger supercell, of 234 atoms whose images lie 13.5 Å apart, and corrected them likewise. That changed their energies by 0.00 eV at +1. DD-RSH-CAM wasn't run in that cell, and its energies at those charges are given the same changes. Any other charge takes the change of the nearest one that was repeated.", "As the Fermi level rises through the gap, the defect's charge goes from +1 to 0. (+1/0) is shallow: no deeper state of its electron was found, and a hydrogen-like model with a calculated band mass of 0.27 free-electron masses binds it by roughly 0.022 eV. No negative state was found to be stable in the gap.", "Counting from the valence-band top, the study from r²SCAN's energies, in HSE06's gap of 3.8 eV, has (+1/0) shallow, about 0.022 eV from the conduction-band bottom by a hydrogen-like model.", "At a charge of +1, it has 1 O at 0.96 Å.", "In DD-RSH-CAM some of the charge is in a band at a charge of 0, so that state is left out.", "The defect's own relaxation in DD-RSH-CAM gained 0.06 eV at +1.", "From H₂ gas at 1000 K and 1 bar, whatever else that would form, H⁺ costs −2.70 eV with the Fermi level at the valence-band top.", "These further numbers aren't settled. A state at a charge of 0 isn't counted, since some of the charge is in a band. If it is counted, then by DD-RSH-CAM's own states, at +1 and 0, (+1/0) lies 0.54 eV inside the conduction band. The energy of so spread an electron depends on the cell. At its one k-point, the perfect crystal's lowest empty level lies 1.17 eV above the conduction-band bottom, and the electron gains up to 0.46 eV by exchange with itself.", "A shallow level's depth isn't the hybrid's own, since the model takes the mass and permittivity that the study in r²SCAN used. In our tests on oxides of Zn, Cd or main-group metals, DD-RSH-CAM's gap was usually wider than the measured one, in nine of them by 0.7 eV on average. So this gap may be too wide, and levels may lie nearer one edge or both than is given."]}, "run_times": ["HSE06 single point, with a search for lower states, in our DFT code (96 atoms): 311 s on 8 vCPUs (AMD EPYC).", "HSE06 relaxation, with a search for lower states, in our DFT code, 3 runs (96 to 97 atoms): 208 to 2,560 s each on 8 vCPUs (AMD EPYC, Intel Xeon).", "HSE06 band edges of the host in our DFT code (6 atoms): 5 s on 16 vCPUs (AMD EPYC).", "HSE06 relaxation of the host's own cell in our DFT code (6 atoms): 18 s on 8 vCPUs (AMD EPYC).", "HSE06 band edges of the host in our DFT code (6 atoms): 11 s on 8 vCPUs (AMD EPYC).", "DD-RSH-CAM single point, with a search for lower states, in our DFT code (96 atoms): 430 s on 8 vCPUs (AMD EPYC).", "DD-RSH-CAM relaxation, with a search for lower states, in our DFT code, 3 runs (96 to 97 atoms): 293 to 2,338 s each on 8 vCPUs (AMD EPYC, Intel Xeon).", "DD-RSH-CAM band edges of the host in our DFT code (6 atoms): 8 s on 16 vCPUs (AMD EPYC).", "DD-RSH-CAM relaxation of the host's own cell in our DFT code (6 atoms): 23 s on 8 vCPUs (AMD EPYC).", "DD-RSH-CAM band edges of the host in our DFT code (6 atoms): 26 s on 8 vCPUs (AMD EPYC).", "HSE06 single point of a reference in our DFT code (2 atoms): 5 s on 8 vCPUs (AMD EPYC).", "DD-RSH-CAM single point of a reference in our DFT code (2 atoms): 16 s on 8 vCPUs (Intel Xeon).", "r²SCAN single point, with a search for lower states, in our DFT code, 2 runs (96 to 97 atoms): 43 to 49 s each on 8 vCPUs (AMD EPYC).", "r²SCAN single point of a reference in our DFT code (2 atoms): 4 s on 8 vCPUs (AMD EPYC)."]}